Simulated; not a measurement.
{"formula": "LaAu3In4", "space_group": "P4/mmm", "property": "surface energy and work function", "of": {"face": "(0 0 1)", "terminations": ["2 In, with Au at 1.63 Å beneath it as cut", "Au, with 2 In at 1.68 Å beneath it as cut"]}, "method": {"name": "r²SCAN on a slab", "program": "dft", "known_error": "In our r²SCAN tests, work functions were 0.2 eV too low on average and up to 0.7 (37 faces of 16 crystals), and five elements' mean surface energies within 21% of measurement; compounds' are untested."}, "notes": ["The surface stress is rough: in our test on one face of a metal, it went from 0.8 to 1.9 N/m with the mesh and the thickness.", "The cut breaks 19.5 Au–In (2.82 Å) and 9.8 In–In (3.37 Å) bonds per nm², for the two new faces together.", "The slab's two sides differ, so its energy and stress are their means, and any pair of numbers is in the order of the terminations.", "The slab is bare and stoichiometric. A learned potential (PET-OMat) chose its cut and starting positions, from which r²SCAN relaxed it, with its middle held. A reconstruction may have been missed, and no other thickness was tried.", "The values leave out spin–orbit coupling."], "values": {"mean_surface_energy_J_per_m2": 1.11, "work_function_eV": [4.12, 4.56], "mean_tensile_surface_stress_averaged_over_directions_N_per_m": 0.5, "outer_atoms_move_out_from_slab_middle_A": [{"In": 0.02}, {"Au": -0.12}]}, "structure": {"cell": {"a": 4.527, "c": 9.305}, "sites": [["La", "1a", 0, 0, 0], ["Au", "1b", 0, 0, 0.5], ["Au", "2h", 0.5, 0.5, 0.1437], ["In", "4i", 0, 0.5, 0.3191]], "relaxed_in": "r²SCAN", "starting_structure": "a calculated one from the Alexandria database", "slab": {"atoms": 16, "thickness_A": 18.6, "surface_cell": {"a": 4.53, "b": 4.53, "gamma": 90.0}}}, "ground_state": {"method": "r²SCAN", "program": "dft", "energy_above_hull_meV_per_atom": 2, "magnetic_order": "none"}, "notes_on_the_results": {"notes": ["Another cut of this face gives 1.04 J/m²."]}, "run_times": {"this_property": ["The learned potential PET-OMat, first guess at the structure, which DFT may not use (8 atoms): 10 s on 4 vCPUs (Intel Xeon).", "The learned potential PET-OMat, screening and relaxations of candidate slabs, 3 runs (at most 112 atoms): from 44 s (1 face) to 8.4 min (12 faces) on 16 vCPUs (AMD EPYC), summing to 11 min.", "r²SCAN relaxation in a fixed cell (32 atoms, 24 k-points, cell with vacuum, 5 steps): 61 s on 16 vCPUs (AMD EPYC).", "r²SCAN relaxation in a fixed cell (24 atoms, 32 k-points, cell with vacuum, 4 steps): 1.7 min on 4 vCPUs (Intel Xeon 6975P-C).", "r²SCAN single point, 4 runs: from 35 s (8 atoms, 1,080 k-points) to 4.1 min (24 atoms, 72 k-points, cell with vacuum) on 4 vCPUs, summing to 8.3 min.", "r²SCAN relaxation in a fixed cell, 3 runs (cell with vacuum): from 28 s (16 atoms, 64 k-points, 5 steps) to 69 s (24 atoms, 32 k-points, 6 steps) on 16 vCPUs (Intel Xeon), summing to 2.2 min.", "r²SCAN single point, 4 runs: from 24 s (16 atoms, 567 k-points) to 48 s (24 atoms, 72 k-points, cell with vacuum) on 16 vCPUs (Intel Xeon), summing to 2.1 min.", "r²SCAN single point (8 atoms, 1,008 k-points): 24 s on 4 vCPUs (Intel Xeon).", "Together these used 5.0 vCPU-hours.", "These runs were for 5 cuts of its faces together."]}}